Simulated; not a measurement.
{"formula": "TiMoB4", "space_group": "Immm", "property": "orbital make-up of the electronic states", "method": {"name": "r²SCAN, with Löwdin's projections of the states", "program": "our DFT code", "known_error": "In our tests on 61 crystals, our DFT code and VASP agreed within 0.05 eV on a centre and 1 point on a share nine times in ten, but another choice of orbitals often changes a share by 10 to 60% of itself, and typically moves a centre by 0.1 eV, or by 0.3 for an early metal's d and 0.7 for a metal's p."}, "notes": ["Our DFT code projects the states on free atoms' orbitals, made orthogonal by Löwdin's method, and our own script averages over energy, so counts and shares are approximate.", "A shell's centre is the mean energy of the middle 80% of its filled states, over all its element's atoms, and its marks are the means around their 10% and 90% points. Its count includes its share of the bonds, so a formally empty shell has one too.", "Energies are from the Fermi level, and states are counted down to −17 eV. A shell may have gaps between its marks, so its centre is a mean and needn't be a level. Weight in a distant band can pull a mark far out, and the centre too.", "Densities of states are of both spins, and are converged to about 5%, except beside narrow peaks and in dips. Those at the Fermi level are averaged over about 0.1 eV, so beside a steep edge they take in its tail.", "The rest of the states lies in shells that aren't named, such as most elements' outer s, or in no orbital, as between the atoms. Most metals' empty p shells aren't projected on, so their neighbours' counts and shares take in part of that weight."], "values": {"filled_shells": {"Ti 3d": {"electrons_per_atom": 2.9, "centre_eV": -3.77, "lower_mark_eV": -8.8, "upper_mark_eV": -0.6}, "Mo 4d": {"electrons_per_atom": 5.1, "centre_eV": -4.24, "lower_mark_eV": -9.3, "upper_mark_eV": -0.6}, "B 2p": {"electrons_per_atom": 2.5, "centre_eV": -6.16, "lower_mark_eV": -10.9, "upper_mark_eV": -3.1}}, "states_at_the_fermi_level_per_eV_per_atom": 0.3, "mean_states_per_eV_per_atom_in_ranges_from_the_fermi_level": {"−1.5 to 0 eV": 0.23, "−0.3 to 0 eV": 0.33, "0 to 0.3 eV": 0.3, "0 to 1.5 eV": 0.45}, "shares_at_the_fermi_level_percent": {"Mo 4d": 49, "Ti 3d": 28, "B 2p": 20, "the rest": 3}, "states_at_the_fermi_level_per_eV_per_atom_of_its_element": {"Ti 3d": 0.5, "Mo 4d": 0.88, "B 2p": 0.089}}, "structure": {"cell": {"a": 3.043, "b": 5.263, "c": 6.423}, "sites": [["Ti", "2a", 0, 0, 0], ["Mo", "2c", 0.5, 0.5, 0], ["B", "8l", 0, 0.334, 0.253]], "relaxed_in": "r²SCAN", "starting_structure": "a calculated one from the Alexandria database"}, "ground_state": {"method": "r²SCAN", "program": "our DFT code", "energy_above_hull_meV_per_atom": 42, "magnetic_order": "none"}, "notes_on_the_results": {"notes": ["Within 1.5 eV of the Fermi level the density of states, per eV and atom and averaged over about 0.1 eV, is highest (0.62) at the upper end of that range. Within 1.5 eV of the Fermi level it is lowest (0.088) at the lower end of that range."]}, "run_times": {"this_property": ["Our DFT code, r²SCAN single point with density of states (6 atoms, 13×13×13 k-mesh, 25×25×25 k-mesh for the density of states): 32 s on 16 vCPUs (AMD EPYC)."]}}